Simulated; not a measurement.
{"film": "amorphous Ga–Zn oxide (Ga:Zn = 1:1)", "defect": "an oxygen vacancy", "method": "Plane-wave PAW DFT in VASP 6.6.1, with the potentials In_d, Ga_d_GW, Zn, O and H, at 450 eV, in a periodic amorphous cell of about 72 metal atoms, made self-consistent at the one k-point (¼, ¼, ¼). Each run begins with a rough one in PBEsol, which in a charged cell gives a BRMIX warning, as it starts from neutral atoms. Every run is a single point at a structure that r²SCAN relaxed in our DFT code, in a cell that a learned potential had quenched. A defect's structure is a minimum from a search about one site. It needn't be the lowest there, nor its charge the stable one. The cell has one defect for about 100 O, and a uniform background cancels any charge. Its O are matched to the perfect film's by the least movement, which also names any vacant site, and a distance from the defect is from the nearest of that site and its H. r²SCAN and LAK are meta-GGAs, and HSE06 is a screened hybrid. A hyperfine coupling, as ESR or ENDOR sees it, is between the cell's one unpaired electron and a nucleus, with the atoms at rest, scalar relativity and no spin–orbit coupling. It has an isotropic (Fermi contact) part and a dipolar one, and its principal values include both. The core's polarisation is included for O, and left out for the metals. The nuclear g-factors are 5.586 for ¹H, −0.758 for ¹⁷O, 1.231 for ¹¹⁵In, 1.344 for ⁶⁹Ga and 0.350 for ⁶⁷Zn, from PySCF's table. An atom's spin is that within its own sphere, so the atoms' spins add up to less than one, and H's small sphere holds only about 37% of a neutral H atom's. The spread is the share of the atoms over which the spin lies, by the participation ratio of their spins' sizes. The pattern's standard deviation is that in field of all the ESR lines together, resolved splittings included, from the couplings of all the cell's In, Ga and H, taken as those isotopes, over all directions, at a g of 2 and in a much greater field. It isn't one line's width, and where one nucleus gives most of it, ESR may see separate lines. In, Ga and Zn count as bonded to O within 2.65, 2.35 and 2.5 Å, and to H within 2.45, 2.2 and 2.25, and H to O within 1.3.", "film's_making": "The film is modelled by 8 cubic, periodic and stoichiometric cells of 162 atoms, with no surface and no hydrogen of their own. A learned potential cooled each from a melt, at 10 K/ps from 1,900 to 700 K, at no pressure. r²SCAN relaxed the cells to zero pressure, though a cube keeps a shear stress of about 1 GPa, and aged them: it put a vacancy (neutral, and +2) or a proton at each O, or a hydride beside each metal atom, relaxed, undid that and relaxed again, and kept any form that was over 0.04 eV lower with no O–O or metal–metal bond. A wider search can still find lower ones. A sputtered or ALD film isn't made so, and its structure may differ.", "known_errors": "Such a form is almost never the stable one, and many sites have none. Of about 2,100, 99% lay over the mean of the two neighbouring charges in HSE06, and a neutral H atom by 1.7 to 3.2 eV. In eight small radicals in r²SCAN, each element's largest principal values were on average within 3% of those of PySCF with all electrons. In another, whose spin lies in a p orbital of O, r²SCAN's isotropic part there was 50% too large, and HSE06's 4%. At a Zn with spin in its d shell, the core's term that is left out can exceed the isotropic coupling. In six defects' cells in r²SCAN, four k-points moved the largest isotropic coupling by at most 3%, though in three the gap closed, so a larger cell, which wasn't tried, might not hold the electron so. LAK's and HSE06's values are at r²SCAN's structure, and would differ at their own. No second code has repeated a film.", "lab_check": "Against the largest principal values at ten nuclei, of interstitial Zn in ZnSe, H in CaF₂, muonium in MgO and the radicals ZnH, GaO and InO, HSE06's median miss was 5%, with eight within 30%, which passes our bars of 15% and three quarters. r²SCAN's was 5%, and LAK's 6%. But the only Ga and In among them, in GaO and InO, were 46 and 68% too small in HSE06, 30 and 44% in r²SCAN, and 10 and 12% in LAK. We found no measured coupling of a vacancy, or in a film.", "series": "Hyperfine couplings: oxygen vacancies in amorphous Ga–Zn oxide (Ga:Zn = 1:1)", "cell": {"name": "cell 1, site 138", "atoms_with_no_defect": "Ga36 Zn36 O90", "side_Å": 12.61, "film's_density_g/cm³": 5.17}, "charge": "+1", "metals_about_the_vacant_site_in_the_perfect_film": "Ga2Zn2", "atoms_within_4_Å_of_the_defect_or_described_below,_by_their_numbers_in_this_cell,_xyz_in_Å": "the vacant site: 0.00 0.00 0.00; Zn 63: -1.03 -0.85 -1.29; Ga 23: 0.61 1.47 -1.24; Ga 13: -2.00 0.60 1.29; O 123: 1.87 1.77 0.07; Zn 65: 0.45 -1.22 2.23; O 117: -2.60 0.16 -0.32; O 136: -1.37 -0.57 2.51; O 74: -1.31 -2.57 -0.47; Zn 39: 3.00 0.14 0.71; O 87: -0.77 2.58 -1.56; O 100: -1.51 2.25 1.67; O 99: 2.02 -0.16 2.46; O 126: 1.09 1.11 -3.00; O 135: 1.01 -2.92 1.56; O 114: -1.24 -0.54 -3.24; O 98: 3.40 -0.45 -1.29; Zn 70: -1.72 3.36 -0.05; Ga 27: 2.55 3.29 0.91; Zn 42: -1.03 3.59 -3.15", "about_this_form": ["A wider search in r²SCAN has since found a lower form at this site and charge."], "electrons": "one more than O²⁻, OH⁻, H⁻ and H₂ need", "spin's_spread": {"r²SCAN": 0.053, "LAK": 0.055, "HSE06": 0.046}, "atom_with_the_most_spin_in_its_sphere": {"r²SCAN": "Ga 23", "LAK": "Ga 23", "HSE06": "Ga 23"}, "nuclei,_which_are_any_H_and_the_atoms_with_the_most_spin_or_contact_density": [{"nucleus": "⁶⁹Ga of atom 23", "neighbours": "O at 1.80, 1.84 and 1.86 Å; nearest metal Zn at 2.84 Å", "from_the_defect_Å": 2.02, "in_the_perfect_film": "O at 1.81, 1.83, 1.87 and 1.92 Å; nearest metal Zn at 3.03 Å", "moved_from_there_Å": 0.17, "spin_in_s,_p_and_d": {"r²SCAN": "0.043 0.069 0.016", "LAK": "0.042 0.067 0.016", "HSE06": "0.046 0.073 0.017"}, "isotropic_coupling_MHz": {"r²SCAN": 804, "LAK": 794, "HSE06": 836}, "principal_values_MHz": {"r²SCAN": [750, 757, 904], "LAK": [738, 744, 902], "HSE06": [780, 787, 942]}}, {"nucleus": "⁶⁷Zn of atom 63", "neighbours": "O at 1.93, 1.98 and 2.10 Å; nearest metal Ga at 2.84 Å", "from_the_defect_Å": 1.86, "in_the_perfect_film": "O at 1.92, 1.96, 2.00 and 2.16 Å; nearest metal Ga at 2.84 Å", "moved_from_there_Å": 0.17, "spin_in_s,_p_and_d": {"r²SCAN": "0.055 0.051 0.008", "LAK": "0.055 0.053 0.007", "HSE06": "0.056 0.052 0.007"}, "isotropic_coupling_MHz": {"r²SCAN": 247, "LAK": 237, "HSE06": 246}, "principal_values_MHz": {"r²SCAN": [236, 238, 266], "LAK": [225, 228, 258], "HSE06": [235, 237, 266]}}, {"nucleus": "¹⁷O of atom 126", "neighbours_(and_how_many_O_each_metal_has)": "Ga at 1.85 Å (4 O), Ga at 1.86 Å (3 O), Zn at 2.00 Å (5 O)", "from_the_defect_Å": 3.38, "in_the_perfect_film": "Ga at 1.85 Å (4 O), Ga at 1.87 Å (4 O), Zn at 1.98 Å (5 O)", "moved_from_there_Å": 0.25, "spin_in_s,_p_and_d": {"r²SCAN": "0.003 0.050 0.000", "LAK": "0.003 0.052 0.000", "HSE06": "0.003 0.048 0.000"}, "isotropic_coupling_MHz": {"r²SCAN": -27.8, "LAK": -30.2, "HSE06": -27.6}, "principal_values_MHz": {"r²SCAN": [-17.4, -17.5, -48.5], "LAK": [-20.0, -20.2, -50.4], "HSE06": [-17.6, -17.7, -47.6]}}, {"nucleus": "¹⁷O of atom 123", "neighbours_(and_how_many_O_each_metal_has)": "Ga at 1.84 Å (3 O), Ga at 1.87 Å (4 O), Zn at 2.09 Å (5 O)", "from_the_defect_Å": 2.57, "in_the_perfect_film": "Ga at 1.83 Å (4 O), Ga at 1.83 Å (4 O), Zn at 2.05 Å (5 O)", "moved_from_there_Å": 0.19, "spin_in_s,_p_and_d": {"r²SCAN": "0.006 0.039 0.000", "LAK": "0.006 0.043 0.000", "HSE06": "0.007 0.036 0.000"}, "isotropic_coupling_MHz": {"r²SCAN": -58.5, "LAK": -58.4, "HSE06": -58.1}, "principal_values_MHz": {"r²SCAN": [-50.4, -50.9, -74.2], "LAK": [-50.2, -50.6, -74.3], "HSE06": [-50.2, -50.8, -73.4]}}, {"nucleus": "⁶⁹Ga of atom 27", "neighbours": "O at 1.86, 1.87, 1.87 and 1.88 Å; nearest metal Ga at 2.84 Å", "from_the_defect_Å": 4.26, "in_the_perfect_film": "O at 1.83, 1.85, 1.86 and 1.88 Å; nearest metal Ga at 2.83 Å", "moved_from_there_Å": 0.1, "spin_in_s,_p_and_d": {"r²SCAN": "0.004 0.005 0.001", "LAK": "0.004 0.005 0.001", "HSE06": "0.004 0.005 0.001"}, "isotropic_coupling_MHz": {"r²SCAN": 81.5, "LAK": 74.3, "HSE06": 74.6}, "principal_values_MHz": {"r²SCAN": [77.8, 78.3, 88.5], "LAK": [70.5, 70.8, 81.6], "HSE06": [71.0, 71.3, 81.4]}}, {"nucleus": "⁶⁷Zn of atom 42", "neighbours": "O at 1.89, 1.90, 1.95 and 2.34 Å; nearest metal Zn at 3.05 Å", "from_the_defect_Å": 4.89, "in_the_perfect_film": "O at 1.89, 1.89, 1.95 and 2.46 Å; nearest metal Zn at 3.10 Å", "moved_from_there_Å": 0.11, "spin_in_s,_p_and_d": {"r²SCAN": "0.003 0.003 0.001", "LAK": "0.003 0.003 0.001", "HSE06": "0.003 0.002 0.001"}, "isotropic_coupling_MHz": {"r²SCAN": 13.2, "LAK": 12.3, "HSE06": 12.3}, "principal_values_MHz": {"r²SCAN": [12.4, 12.7, 14.4], "LAK": [11.5, 11.8, 13.5], "HSE06": [11.7, 11.9, 13.4]}}], "ESR_pattern's_standard_deviation_mT": {"whole": {"r²SCAN": 32.4, "LAK": 32.1, "HSE06": 33.7}, "without_the_nucleus_that_adds_most": {"r²SCAN": 3.7, "LAK": 3.5, "HSE06": 3.3}}, "run_times": ["r²SCAN single point with spin, and hyperfine couplings, in VASP (161 atoms): 1,276 s on 16 vCPUs (Intel Xeon).", "LAK single point with spin, and hyperfine couplings, in VASP (161 atoms): 1,913 s on 16 vCPUs (AMD EPYC).", "HSE06 single point with spin, and hyperfine couplings, in VASP (161 atoms): 3,397 s on 32 vCPUs (AMD EPYC)."]}